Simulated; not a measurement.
{"formula": "MnPd2Ag", "space_group": "I4/mmm", "property": "Bader charges", "method": {"name": "r²SCAN, with Bader's analysis of the density", "program": "our DFT code", "known_error": "In our tests on over 100 crystals, our DFT code's and VASP's mean charges of an element differed by 0.01 e in the median, and by about 0.3 e at most, in perchlorates, where our DFT code's match a calculation with all the electrons."}, "notes": ["A Bader charge is not an oxidation state: in a salt it's usually smaller, and in an alloy it also counts how the atoms share the space.", "Our own script averages the atoms' charges, and gives any maximum of the density on a bond between two like atoms of a non-metal or metalloid to those atoms.", "Electrons between the atoms, as in an electride, count as an atom's unless the density has a maximum there.", "The remaining notes are on the crystal's structure and ground state.", "r²SCAN can give a metal moments that are too large, or that the real one lacks, and can choose the wrong order."], "caution": "The crystal's structure or ground state is in some doubt; see the notes after the results.", "structure": {"cell": {"a": 4.1, "c": 7.382}, "sites": [["Mn", "2a", 0, 0, 0], ["Pd", "4d", 0, 0.5, 0.25], ["Ag", "2b", 0, 0, 0.5]], "relaxed_in": "r²SCAN", "starting_structure": "a calculated one from the Alexandria database"}, "values": {"mean_charges_e": {"Mn": 0.93, "Pd": -0.44, "Ag": -0.05}, "mean_basin_volumes_Å3": {"Mn": 11.5, "Pd": 17.4, "Ag": 15.9}}, "ground_state": {"method": "r²SCAN", "program": "our DFT code", "energy_above_hull_meV_per_atom": 45, "magnetic_order": "antiferromagnetic"}, "notes_on_the_results": {"notes": ["The remaining notes are on the crystal's structure and ground state.", "The crystal's relaxation began in space group Fm-3m with 4 atoms in the primitive cell, and didn't keep that symmetry.", "Against the structure on which the magnetic orders were first compared, the lowest one's relaxation strains the crystal by up to 16.0%."]}, "run_times": {"this_property": ["Our DFT code, r²SCAN single point with Bader charges (8 atoms, 2,048 k-points, spin-polarised): 54 s on 16 vCPUs (Intel Xeon)."]}}